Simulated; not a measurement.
{"formula": "CrCo14Ni", "space_group": "P4/mmm", "property": "Bader charges", "method": {"name": "r²SCAN, with Bader's analysis of the density", "program": "our DFT code", "known_error": "In our tests on over 100 crystals, our DFT code's and VASP's mean charges of an element differed by 0.01 e in the median, and by about 0.3 e at most, in perchlorates, where our DFT code's match a calculation with all the electrons."}, "notes": ["Sites are numbered by element in the order of the structure's list, and are given only where an element's atoms differ by 0.05 e or more.", "A Bader charge is not an oxidation state: in a salt it's usually smaller, and in an alloy it also counts how the atoms share the space.", "Our own script averages the atoms' charges, and gives any maximum of the density on a bond between two like atoms of a non-metal or metalloid to those atoms.", "Electrons between the atoms, as in an electride, count as an atom's unless the density has a maximum there.", "The remaining notes are on the crystal's structure and ground state.", "r²SCAN puts the magnetic metals Cr, Fe and Co too low in energy beside many of their compounds, so one that has been made can seem unstable, most of all where that element is among its competing phases.", "r²SCAN can give a metal moments that are too large, or that the real one lacks, and can choose the wrong order."], "structure": {"cell": {"a": 4.976, "c": 7.058}, "sites": [["Cr", "1a", 0, 0, 0], ["Co", "1b", 0, 0, 0.5], ["Co", "1d", 0.5, 0.5, 0.5], ["Co", "2e", 0, 0.5, 0.5], ["Co", "2f", 0, 0.5, 0], ["Co", "8r", 0.2521, 0.2521, 0.2529], ["Ni", "1c", 0.5, 0.5, 0]], "relaxed_in": "r²SCAN", "starting_structure": "a calculated one from the Alexandria database"}, "values": {"mean_charges_e": {"Cr": 0.71, "Co": -0.04, "Ni": -0.17}, "charges_of_unlike_sites_e": {"Co1": 0.01, "Co2": -0.02, "Co3": 0.01, "Co4": -0.1, "Co5": -0.04}, "mean_basin_volumes_Å3": {"Cr": 10.0, "Co": 11.0, "Ni": 11.1}}, "ground_state": {"method": "r²SCAN", "program": "our DFT code", "energy_above_hull_meV_per_atom": 67, "magnetic_order": "ferrimagnetic"}, "run_times": {"this_property": ["Our DFT code, r²SCAN single point with Bader charges (16 atoms, 1,210 k-points, spin-polarised): 3.0 min on 16 vCPUs (Intel Xeon)."]}}